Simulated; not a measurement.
{"formula": "CaCoFeF6", "space_group": "P4_2nm", "property": "phonon spectrum", "method": {"name": "harmonic phonons by finite displacements in r²SCAN+U", "program": "The DFT code for the forces and phonopy 4.13 for the interpolation, with our own scripts for the force constants and sums", "known_error": "In our tests of r²SCAN on magnetic insulators, mostly with a U, the highest optical frequency at Γ, without any longitudinal shift, was typically 1% from the measured one and at worst 35% (17 crystals), and the entropy, which lacks the spins' part, up to 22% too low (4)."}, "notes": ["The force constants are from frozen waves at 6 distinct wavevectors, on a superlattice that is at least 9 Å across.", "The LO–TO splitting is from Born charges and ε∞ found by perturbation theory with PBEsol+U, on the crystal as relaxed in PBEsol+U, with a U of 3.32 eV on Co and 3.5 eV on Fe, so the longitudinal modes and the highest frequency are less sure than the rest.", "The optical frequencies at Γ are without the shift of the longitudinal modes.", "On a superlattice under 10 Å across the displacements may be off by 5% or more, since it has few of the long waves on which they rest.", "The sums over the modes are given whether or not the crystal survives to each temperature, and leave out anharmonicity, thermal expansion and the spins' part.", "The forces are those of its calculated ferrimagnetic order at 0 K.", "An instability between the calculated wavevectors could be missed, as could a weak one to a uniform strain.", "The Debye temperature is that of a Debye spectrum with the same mean frequency, and can lie far from the usual one, which rests on the sound waves.", "The dispersion's lines are in the reciprocal axes of the conventional cell, and run from Γ up to the wave that doubles the primitive cell. A point with * is interpolated, which is least sure for the lowest branches, and can make a real mode imaginary. At ζ = 0 the longitudinal modes have their shift for that direction. On a superlattice under 10 Å across, a low mode with * can be off by half or more, as one was in our test of HfVGe.", "The remaining notes are on the crystal's structure and ground state.", "In our tests on five chlorides and bromides, the gap in r²SCAN with a U was up to 1.5 eV too narrow. We have tested no fluoride, whose gap may be several eV too narrow.", "r²SCAN+U can choose the wrong magnetic order, or give one to a crystal that really has none."], "values": {"has_imaginary_modes": false, "highest_frequency_cm-1": 521, "optical_frequencies_at_gamma_cm-1": [40, 80, 80, 93, 93, 103, 117, 117, 118, 137, 153, 153, 168, 171, 171, 200, 203, 209, 209, 209, 216, 218, 218, 247, 257, 257, 259, 271, 271, 299, 299, 305, 305, 317, 322, 324, 349, 353, 363, 370, 370, 388, 388, 391, 399, 399, 453, 459, 472, 477, 494], "highest_longitudinal_frequency_at_gamma_cm-1": 521, "frequencies_at_zone_boundary_cm-1": {"Z": [41, 41, 49, 49, 67, 67, 96, 96, 108, 108, 145, 145, 149, 149, 149, 149, 164, 164, 180, 180, 184, 184, 210, 210, 241, 241, 260, 260, 270, 270, 274, 274, 283, 283, 312, 312, 322, 322, 351, 351, 370, 370, 373, 373, 389, 389, 399, 399, 452, 452, 479, 479, 492, 492], "A": [51, 51, 75, 75, 81, 81, 83, 87, 131, 132, 133, 133, 133, 133, 147, 147, 154, 156, 160, 163, 189, 189, 193, 193, 262, 263, 266, 266, 286, 286, 294, 294, 308, 308, 309, 317, 325, 325, 326, 332, 345, 346, 369, 369, 388, 388, 399, 399, 441, 442, 452, 454, 483, 483], "M": [53, 53, 62, 62, 85, 85, 96, 96, 103, 103, 124, 124, 133, 133, 143, 143, 155, 155, 168, 168, 218, 218, 227, 227, 244, 244, 253, 253, 260, 260, 299, 299, 310, 310, 320, 320, 330, 330, 330, 330, 342, 342, 370, 370, 388, 388, 399, 399, 444, 444, 451, 451, 482, 482], "R": [78, 78, 90, 90, 100, 100, 113, 113, 121, 121, 141, 141, 150, 150, 162, 162, 168, 168, 176, 176, 184, 184, 194, 194, 235, 235, 244, 244, 265, 265, 285, 285, 297, 297, 299, 299, 326, 326, 331, 331, 338, 338, 383, 383, 390, 390, 402, 402, 437, 437, 478, 478, 510, 510], "X": [80, 80, 86, 86, 106, 106, 112, 112, 115, 115, 120, 120, 154, 154, 163, 163, 170, 170, 180, 180, 191, 191, 199, 199, 244, 244, 251, 251, 262, 262, 269, 269, 297, 297, 305, 305, 322, 322, 328, 328, 338, 338, 376, 376, 398, 398, 403, 403, 452, 452, 459, 459, 516, 516]}, "dispersion_cm-1": {"(ζ, 0, 0)": {"ζ = 0": [0, 0, 0, 40, 80, 83, 93, 94, 103, 117, 118, 125, 137, 153, 158, 168, 171, 200, 201, 203, 209, 209, 210, 216, 218, 221, 247, 257, 257, 259, 271, 271, 299, 299, 305, 306, 317, 322, 324, 349, 353, 363, 370, 375, 388, 390, 391, 399, 453, 459, 472, 477, 494, 521], "ζ = 1/4*": [45, 60, 67, 86, 88, 92, 101, 107, 110, 118, 123, 126, 128, 151, 153, 161, 173, 177, 191, 197, 198, 201, 210, 214, 228, 236, 245, 257, 257, 267, 271, 273, 297, 301, 302, 306, 314, 317, 326, 340, 341, 347, 367, 383, 385, 390, 400, 433, 439, 456, 462, 470, 502, 521], "ζ = 1/2": [80, 80, 86, 86, 106, 106, 112, 112, 115, 115, 120, 120, 154, 154, 163, 163, 170, 170, 180, 180, 191, 191, 199, 199, 244, 244, 251, 251, 262, 262, 269, 269, 297, 297, 305, 305, 322, 322, 328, 328, 338, 338, 376, 376, 398, 398, 403, 403, 452, 452, 459, 459, 516, 516]}, "(ζ, ζ, 0)": {"ζ = 0": [0, 0, 0, 40, 80, 83, 93, 94, 103, 117, 118, 125, 137, 153, 158, 168, 171, 200, 201, 203, 209, 209, 210, 216, 218, 221, 247, 257, 257, 259, 271, 271, 299, 299, 305, 306, 317, 322, 324, 349, 353, 363, 370, 375, 388, 390, 391, 399, 453, 459, 472, 477, 494, 521], "ζ = 1/4*": [38, 54, 63, 82, 91, 99, 107, 108, 116, 117, 124, 128, 144, 148, 148, 152, 162, 175, 177, 183, 190, 192, 223, 234, 235, 240, 249, 254, 258, 259, 264, 291, 299, 303, 304, 311, 316, 318, 330, 340, 343, 349, 371, 371, 388, 401, 403, 412, 441, 443, 465, 470, 491, 514], "ζ = 1/2": [53, 53, 62, 62, 85, 85, 96, 96, 103, 103, 124, 124, 133, 133, 143, 143, 155, 155, 168, 168, 218, 218, 227, 227, 244, 244, 253, 253, 260, 260, 299, 299, 310, 310, 320, 320, 330, 330, 330, 330, 342, 342, 370, 370, 388, 388, 399, 399, 444, 444, 451, 451, 482, 482]}, "(0, 0, ζ)": {"ζ = 0": [0, 0, 0, 40, 80, 80, 93, 93, 103, 117, 117, 118, 137, 153, 153, 168, 171, 171, 200, 203, 209, 209, 209, 216, 218, 218, 247, 257, 257, 259, 271, 271, 299, 299, 305, 305, 318, 324, 349, 353, 363, 370, 370, 388, 388, 391, 399, 399, 453, 457, 471, 472, 491, 494], "ζ = 1/4*": [22, 22, 48, 55, 67, 67, 88, 96, 96, 128, 128, 132, 148, 153, 153, 161, 162, 169, 169, 193, 193, 205, 214, 217, 233, 233, 243, 259, 259, 271, 271, 276, 291, 291, 310, 310, 318, 323, 349, 353, 365, 370, 370, 385, 388, 388, 399, 399, 452, 455, 475, 476, 492, 493], "ζ = 1/2": [41, 41, 49, 49, 67, 67, 96, 96, 108, 108, 145, 145, 149, 149, 149, 149, 164, 164, 180, 180, 184, 184, 210, 210, 241, 241, 260, 260, 270, 270, 274, 274, 283, 283, 312, 312, 322, 322, 351, 351, 370, 370, 373, 373, 389, 389, 399, 399, 452, 452, 479, 479, 492, 492]}}, "density_of_states": {"bin_width_cm-1": 40, "percent_of_modes": [0, 6, 11, 12, 12, 5, 11, 12, 9, 9, 3, 6, 4, 0]}, "mean_frequency_cm-1": 254, "mean_frequency_by_element_cm-1": {"Ca": 241, "Co": 213, "Fe": 210, "F": 270}, "debye_temperature_of_the_mean_frequency_K": 487, "widest_gap_cm-1": 0, "zero_point_energy_meV_per_atom": 47.2, "vibrational_free_energy_meV_per_atom": {"50 K": 47, "100 K": 45, "200 K": 32, "298 K": 10, "600 K": -97, "1000 K": -297}, "vibrational_entropy_J_per_K_mol_atoms": {"50 K": 1.9, "100 K": 7.0, "200 K": 17.3, "298 K": 25.4, "600 K": 41.5, "1000 K": 53.9}, "isochoric_heat_capacity_J_per_K_mol_atoms": {"50 K": 4.2, "100 K": 10.8, "200 K": 18.6, "298 K": 21.6, "600 K": 24.0, "1000 K": 24.6}, "isochoric_specific_heat_at_298_K_J_per_g_K": 0.724, "mean_on_site_force_constant_N_per_m": {"Ca": 170, "Co": 197, "Fe": 178, "F": 100}, "rms_displacement_along_one_axis_at_298_K_Å": {"Ca": 0.099, "Co": 0.087, "Fe": 0.089, "F": 0.127}, "rms_displacement_along_one_axis_at_0_K_Å": {"Ca": 0.049, "Co": 0.043, "Fe": 0.044, "F": 0.068}, "rms_displacement_by_axis_at_298_K_Å": {"Ca": {"c": 0.087, "perpendicular to c": 0.104}, "Co": {"c": 0.079, "perpendicular to c": 0.091}, "Fe": {"c": 0.081, "perpendicular to c": 0.093}, "F": {"c": 0.103, "perpendicular to c": 0.137}}}, "structure": {"cell": {"a": 4.874, "c": 9.98}, "sites": [["Ca", "2a", 0, 0, 0], ["Co", "2a", 0, 0, 0.3327], ["Fe", "2a", 0, 0, 0.6671], ["F", "4c", 0.1811, 0.1811, 0.4968], ["F", "4c", 0.2054, 0.2054, 0.1775], ["F", "4c", 0.2071, 0.2071, 0.8261]], "relaxed_in": "r²SCAN+U (U = 2.3 eV on Co and 2.5 eV on Fe)", "starting_structure": "a calculated one from the Alexandria database"}, "ground_state": {"method": "r²SCAN+U", "program": "dft", "energy_above_hull_meV_per_atom": 41, "magnetic_order": "ferrimagnetic"}, "notes_on_the_results": {"notes": ["The zone's boundary is listed only where a wave doubles the cell. The softest mode there has 39% of its kinetic energy on F, 21% on Ca, 20% on Co and 20% on Fe, and moves the atoms mostly perpendicular to c. Ca moves furthest.", "The spectrum has no gap wider than 6 cm⁻¹."]}, "run_times": {"this_property": ["r²SCAN+U single point (18 atoms, 64 k-points, spin-polarised): 55 s on 4 vCPUs (Intel Xeon).", "r²SCAN+U single point, 73 runs (spin-polarised): from 24 s (18 atoms, 64 k-points) to 5.4 min (36 atoms, 32 k-points) on 16 vCPUs, summing to 2.5 h.", "PBEsol+U single point, 5 runs (18 atoms, spin-polarised): from 13 s (32 k-points, light settings) to 49 s (192 k-points) on 4 vCPUs (Intel Xeon), summing to 2.2 min.", "PBEsol+U search for the lowest filling of the orbitals, 2 runs (18 atoms, 18 k-points, spin-polarised, light settings): 18 to 75 s each on 4 vCPUs (Intel Xeon).", "PBEsol+U relaxation (18 atoms, 75 k-points, spin-polarised, 5 steps): 7 s on 16 vCPUs (AMD EPYC).", "PBEsol+U single point with band energies, 2 runs (18 atoms, 192 k-points, spin-polarised): 18 s (bands at 23 k-points) and 48 s (bands at 48 k-points) on 16 vCPUs (Intel Xeon).", "PBEsol+U DFPT permittivity and Born charges with their ground state (18 atoms, 75 k-points, spin-polarised): 3.0 min on 16 vCPUs (Intel Xeon).", "phonopy, phonon spectrum and thermal properties from given force constants (18 atoms): 3 s on 4 vCPUs (AMD EPYC).", "phonopy, phonon density of states from given force constants (18 atoms): 3 s on 4 vCPUs (AMD EPYC).", "phonopy, phonon dispersion from given force constants (18 atoms): 2 s on 4 vCPUs (AMD EPYC).", "Together these used 41 vCPU-hours."]}}